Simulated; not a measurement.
{"formula": "Nb3Ir", "space_group": "Pm-3n", "property": "relaxed structure and ground state", "method": {"name": "rVV10", "program": "VASP 6.6.1", "in_general": "The crystal is relaxed with density functional theory in VASP, a plane-wave PAW code, using rVV10, a nonlocal van der Waals functional, with spin. DFT starts from a learned potential's guess (PET-MAD or PET-OMat) where that lies near the starting structure, and from the starting structure too where the guess goes far. A few collinear magnetic orders are tried wherever a moment survives, and the relaxation keeps the starting symmetry unless such an order lowers it. All this is at 0 K, for perfectly ordered crystals, without zero-point energy, spin–orbit coupling or a Hubbard U. VASP gives the energies, forces and stresses, and our own optimiser moves the atoms and the cell, with the stress corrected for the finite cutoff."}, "structure": {"cell": {"a": 5.205}, "sites": [["Nb", "6c", 0.25, 0, 0.5], ["Ir", "2a", 0, 0, 0]], "relaxed_in": "rVV10", "starting_structure": "a measured one from the Crystallography Open Database", "before_relaxation": {"space_group": "Pm-3n", "cell": {"a": 5.131}, "sites": [["Nb", "6c", 0.25, 0, 0.5], ["Ir", "2a", 0, 0, 0]]}}, "values": {"volume_Å3_per_atom": 17.63, "density_g_per_cm3": 11.09, "formation_energy_eV_per_atom": -0.416, "band_gap_eV": 0.0, "magnetic_order": "none"}, "measured": ["Measured at an unlisted temperature: a = 5.131 Å (Geller et al., Journal of the American Chemical Society 77, 1502, 1955; COD 4124664). The relaxed volume is 4.4% larger."], "notes_on_the_results": {"notes": ["Relaxed Nb₃Ir: space group Pm-3n, 8 atoms in the primitive cell, 17.63 Å³ per atom, 11.09 g/cm³", "Neighbours: Nb has 10 Nb (2 at 2.60 and 8 at 3.19 Å) and 4 Ir at 2.91 Å. Ir has 12 Nb at 2.91 Å [icosahedron].", "Formation energy: −0.416 eV per atom, from bcc Nb (space group Im-3m) and fcc Ir (space group Fm-3m).", "Magnetism: no moments. No lower state came from starting with parallel or opposed spins.", "Band gap (rVV10): none, so it is a metal. The density of states at the Fermi level, averaged over about 0.1 eV, is 0.65 per eV per atom."]}, "run_times": {"this_calculation": ["VASP, rVV10 single point, 8 runs (8 atoms): from 21 s (256 k-points, light settings) to 1.7 min (256 k-points, spin-polarised, light settings) on 16 vCPUs, summing to 9.1 min.", "VASP, rVV10 single point (16 atoms, 128 k-points, spin-polarised, light settings): 2.7 min on 32 vCPUs (AMD EPYC).", "The learned potential PET-OMat, finite-difference Hessian to precondition DFT's relaxation (8 atoms): 8 s on 4 vCPUs (Intel Xeon).", "VASP, rVV10 relaxation (8 atoms, 128 k-points, 3 steps): 2.4 min on 16 vCPUs (AMD EPYC).", "VASP, rVV10 single point with band energies (8 atoms, 500 k-points, bands at 48 k-points): 1.7 min on 16 vCPUs (AMD EPYC).", "Together these used 5.0 vCPU-hours."]}}